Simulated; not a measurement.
{"formula": "Na3LaY2Te6", "space_group": "C2/m", "property": "refractive index and optical absorption", "method": {"name": "r²SCAN with spin–orbit coupling, by independent particles, with the shift that would give HSE06's gap without the coupling, and without excitons, local fields or phonons", "program": "dft", "known_error": "In our tests it missed 15 measured gaps of compounds of Tl, Pb or Bi by 0.4 eV on average, mostly too low, and eight refractive indices were 4% too high."}, "notes": ["Each transition is smeared by 0.1 eV, which limits how well an onset is placed.", "r²SCAN misplaces the f levels of La, so the transitions from or to them are unreliable.", "The onsets share the error of HSE06's gap. In our tests on 150 semiconductors to which it gave 1 to 4 eV, HSE06 missed the measured gap by 0.3 eV on average, and was up to about 1 eV too narrow in ionic ones.", "The remaining notes are on the crystal's structure and ground state.", "The gap in r²SCAN+rVV10 is typically 20 to 30% too narrow, by our tests.", "With spin–orbit coupling a gap in r²SCAN+rVV10 is usually too narrow, so it needn't be nearer the real one than the gap without."], "structure": {"cell": {"a": 7.742, "b": 13.415, "c": 7.864, "beta": 109.2}, "sites": [["Na", "2a", 0, 0, 0], ["Na", "4g", 0, 0.337, 0], ["La", "2d", 0, 0.5, 0.5], ["Y", "4h", 0, 0.1671, 0.5], ["Te", "4i", 0.2349, 0, 0.7388], ["Te", "8j", 0.2479, 0.1723, 0.2612]], "relaxed_in": "r²SCAN+rVV10", "starting_structure": "a calculated one from the Alexandria database"}, "values": {"refractive_index_at_long_wavelengths": 2.59, "electronic_permittivity": 6.69, "refractive_index_at_589_nm": 2.93, "refractive_index_at_589_nm_by_polarisation": {"perpendicular to the ab plane": 2.74, "along b": 3.03, "along a": 3.03}, "birefringence_at_long_wavelengths": 0.155, "birefringence_at_589_nm": 0.285, "abbe_number": null, "onset_of_direct_absorption_at_1_per_μm_eV": 2.59, "onset_above_band_gap_eV": 0.95, "onset_of_direct_absorption_at_10_per_μm_eV": 2.73, "direct_absorption_at_589_nm_per_μm": 0, "efficiency_of_an_ideal_solar_cell_0.5_μm_thick_by_direct_absorption_percent": 6.7}, "ground_state": {"method": "r²SCAN+rVV10", "program": "dft", "energy_above_hull_meV_per_atom": 4, "magnetic_order": "none"}, "notes_on_the_results": {"notes": ["Every transition is moved up by 0.34 eV, which without the coupling would make the least direct gap 2.43 eV, as in HSE06. The coupling narrows r²SCAN's least direct gap by 0.12 eV, to 1.98 eV, which the shift makes 2.31 eV. It narrows r²SCAN's band gap by 0.27 eV, and the same change turns the 1.92 eV in HSE06 into 1.65 eV.", "The polarisations' onsets lie close together: their spread, from where one reaches 1 per μm to where all do, is 0.03 eV.", "Up to 9 eV, the mean ε₂, smoothed by 0.1 eV, has peaks of 8.4 at 3.1 eV and 9.8 at 5.5 eV.", "The mean index rises by 0.5305 from 656 to 486 nm, for an Abbe number of 3.7, which doesn't count, since the crystal absorbs at or near those wavelengths.", "Sunlight (AM1.5G) offers 24.2 mA/cm² above the band gap of 1.65 eV, of which a film 500 nm thick on a mirror, with no reflection at its front, absorbs 5.6 by direct transitions. With only the radiative loss of a perfect absorber with that gap, a film's efficiency would be 6.7%. With so indirect a gap a real film also absorbs with a phonon's help, as silicon does, and could be far more efficient.", "Without the coupling, by the same functional and shift, absorption would reach 1 per μm at 2.76 eV, which is 0.84 eV above its band gap of 1.92 eV; the index at 589 nm would be 2.90; a film's efficiency would be 5.8%."]}, "run_times": {"this_property": ["r²SCAN single point, 2 runs (12 atoms): 16 s (3×3×3 k-mesh) and 58 s (108 k-points) on 4 vCPUs (Intel Xeon).", "r²SCAN single point with band energies, 2 runs (12 atoms, 3×3×3 k-mesh): 21 s (bands at 81 k-points) and 21 s (bands at 52 k-points) on 16 vCPUs (Intel Xeon).", "r²SCAN single point with band energies (12 atoms, 3×3×3 k-mesh, bands at 15 k-points): 33 s on 4 vCPUs (Intel Xeon).", "HSE06 single point with band energies (12 atoms, 3×3×3 k-mesh, bands at 8 k-points): 42 s on 16 vCPUs (Intel Xeon).", "r²SCAN+SOC single point with band energies (12 atoms, 3×3×3 k-mesh, with a search for the band edges over many further k-points): 25 s on 16 vCPUs (Intel Xeon).", "r²SCAN+SOC single point with independent-particle optics (12 atoms, 100 k-points, 800-point k-mesh for the optics, 334 bands): 12 min on 16 vCPUs (Intel Xeon).", "r²SCAN single point with independent-particle optics (12 atoms, 100 k-points, 800-point k-mesh for the optics, 167 bands): 94 s on 16 vCPUs (Intel Xeon).", "r²SCAN single point with independent-particle optics (12 atoms, 45 k-points, 167 bands, k·p interpolation between the k-points): 4.7 min on 4 vCPUs (Intel Xeon).", "Together these used 4.6 vCPU-hours."]}}